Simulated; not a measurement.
{"formula": "Co2HfGa", "space_group": "Fm-3m", "property": "plasma frequency and Fermi velocity", "method": {"name": "r²SCAN", "program": "The DFT code and BoltzTraP2 26.3.1", "known_error": "In our tests on 28 metals, its plasma frequencies missed the measured ones by 13% in the median and were mostly too high, most of all in the magnets Fe and FeSn, at 1.7 and 2.6 times the measured."}, "notes": ["BoltzTraP2 interpolated the bands from 432 irreducible k-points. The sums over the Fermi surface are at 300 K, without spin–orbit coupling, averaged over magnetic domains. The plasma frequency is Drude's, unscreened. All electrons are taken to have one mean free path λ, which isn't calculated. Correlations that make electrons heavier are left out.", "These are the figures of the magnetic order that is given, and can change much with that order.", "The remaining notes are on the crystal's structure and ground state.", "r²SCAN can give a metal moments that are too large, or that the real one lacks, and can choose the wrong order."], "caution": "The crystal's structure or ground state is in some doubt; see the notes after the results.", "structure": {"cell": {"a": 6.02}, "sites": [["Co", "8c", 0.25, 0.25, 0.25], ["Hf", "4a", 0, 0, 0], ["Ga", "4b", 0.5, 0.5, 0.5]], "relaxed_in": "r²SCAN", "starting_structure": "a calculated one from the Materials Project"}, "values": {"plasma_frequency_eV": 3.9, "rms_fermi_velocity_1e5_m_per_s": 5.82, "resistivity_times_mean_free_path_1e-16_ohm_m2": 19.3}, "ground_state": {"method": "r²SCAN", "program": "dft", "energy_above_hull_meV_per_atom": 0, "magnetic_order": "antiferromagnetic"}, "notes_on_the_results": {"notes": ["The remaining notes are on the crystal's structure and ground state.", "In its magnetic order, a distortion strains the crystal by up to 2.4%, which is averaged out in the structure that is given."]}, "run_times": {"this_property": ["r²SCAN single point with band energies, 5 runs (8 atoms, 768 k-points, spin-polarised): from 17 s (bands at 75 k-points) to 43 s (bands at 432 k-points) on 16 vCPUs (AMD EPYC), summing to 2.4 min.", "BoltzTraP2, band interpolation and Boltzmann transport, 3 runs (8 atoms, 8 bands): from 5 s (75 irreducible k-points) to 6 s (432 irreducible k-points) on 4 vCPUs (AMD EPYC), summing to 16 s.", "Together these used 40 vCPU-minutes."]}}